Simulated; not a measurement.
{"formula": "Cs2BaPb2Se4", "space_group": "C2/m", "property": "relaxed structure and formation energy", "method": {"name": "r²SCAN+rVV10", "program": "dft"}, "notes": ["A learned potential took the relaxation's first steps, and DFT finished it. No distortion of lower symmetry was looked for, except any that an order of spins or orbitals brings, so the crystal may be unstable against one.", "The values with spin–orbit coupling rest on a further run, with no atom moved. All the others leave it out. In our tests on four compounds of Pb, formation energies lay 0.12 eV per atom below measured enthalpies on average without the coupling, and 0.03 below with it.", "The hull is built from a list of measured and predicted phases of these elements, in the same method. Most of those were relaxed by a learned potential and then loosely by DFT, which in a few left the potential's cell as it was.", "Without spin–orbit coupling, which lowers free atoms of Tl, Pb, Bi and Po, the cohesive energy is too high.", "A label such as Se1 counts that element's sites, in the structure's order.", "The formation energy is relative to bcc Cs, bcc Ba, fcc Pb and trigonal Se.", "Our list of phases has no other structure of this formula, so none was compared.", "With spin–orbit coupling a gap in r²SCAN+rVV10 is usually too narrow, so it needn't be nearer the real one than the gap without."], "caution": "Some of these results are doubtful; see the notes after them.", "values": {"formation_energy_eV_per_atom": -1.285, "energy_above_hull_meV_per_atom": 12, "cohesive_energy_eV_per_atom": 3.6, "band_gap_eV": 1.35, "gap_is_direct": false, "least_direct_gap_eV": 1.38, "density_g_per_cm3": 5.62, "volume_Å3_per_atom": 37.2, "magnetic_order": "none", "formation_energy_with_spin_orbit_eV_per_atom": -1.259, "band_gap_with_spin_orbit_eV": 1.2, "least_direct_gap_with_spin_orbit_eV": 1.23, "dimensions_of_bonding": 3, "is_polar": false, "nearest_neighbours_Å": {"Pb–Se": 2.72, "Ba–Se": 3.24, "Cs–Se": 3.63}, "neighbours": {"Cs": "7 Se at 3.63 to 3.90 Å and 1 Pb at 3.81 Å", "Ba": "6 Se (2 at 3.24 and 4 at 3.27 Å) [BaSe₆ octahedron, angles 84 to 96°]", "Pb": "3 Se (1 at 2.72 and 2 at 2.86 Å) and 2 Pb at 3.48 Å [PbSe₃, with angles of 100 and 104°]", "Se1": "2 Pb at 2.86 Å (100° apart), 1 Ba at 3.24 Å and 3 Cs (1 at 3.63 and 2 at 3.90 Å)", "Se2": "1 Pb at 2.72 Å, 2 Ba at 3.27 Å and 4 Cs (2 at 3.77 and 2 at 3.82 Å)"}, "lowest_mixture_of_other_formulas": [{"formula": "Cs2PbSe2", "space_group": "C2/m", "share_of_atoms": 0.556, "formation_energy_eV_per_atom": -1.11, "structure_is_from": "our own calculations"}, {"formula": "BaSe", "space_group": "Fm-3m", "share_of_atoms": 0.222, "formation_energy_eV_per_atom": -2.395, "structure_is_from": "the Materials Project"}, {"formula": "PbSe", "space_group": "Fm-3m", "share_of_atoms": 0.222, "formation_energy_eV_per_atom": -0.669, "structure_is_from": "the Materials Project"}], "energy_above_that_mixture_meV_per_atom": 12}, "structure": {"cell": {"a": 19.111, "b": 4.379, "c": 9.085, "beta": 118.28}, "sites": [["Cs", "4i", 0.1177, 0, 0.5464], ["Ba", "2a", 0, 0, 0], ["Pb", "4i", 0.3099, 0, 0.9605], ["Se", "4i", 0.1906, 0, 0.2433], ["Se", "4i", 0.4609, 0, 0.219]], "relaxed_in": "r²SCAN+rVV10", "before_relaxation": {"source": "a calculated one from the Alexandria database", "space_group": "C2/m", "cell": {"a": 19.434, "b": 4.488, "c": 9.231, "beta": 117.32}, "sites": [["Cs", "4i", 0.1197, 0, 0.5461], ["Ba", "2a", 0, 0, 0], ["Pb", "4i", 0.3132, 0, 0.9673], ["Se", "4i", 0.1883, 0, 0.2341], ["Se", "4i", 0.4621, 0, 0.2184]]}}, "notes_on_the_results": {"notes": ["Through its 6 Se, Ba shares edges with 2 Ba and 4 Pb. Through its 3 Se, Pb shares edges with 2 Ba, and corners with 2 Pb (Pb–Se–Pb 100°). That count leaves out Cs.", "No moments survive from a start with parallel spins.", "The band gap is indirect, from a point near k = (0.05, 0.09, 0.04) to Γ. At their nearest, the two edges' k-points lie 0.13 Å⁻¹ apart. The least direct gap lies at Γ. Here k is in the reciprocal axes of the conventional cell.", "Spin–orbit coupling narrows the gap in r²SCAN+rVV10 little, if at all. In our tests on such compounds of Pb, Bi or Po, that gap was typically 20 to 30% narrower than HSE06's, which may itself be too wide."], "on_the_method": {"known_error": "On compounds with a large volume per atom in our tests, it missed measured formation enthalpies by 0.06 eV per atom and volumes by 1.7% on average. Its competing phases and elements may have used any of our builds. Put on one zero, their energies agreed within 0.13 meV per atom in nine of ten, but about one magnetic run in fifty ended in another state."}}, "run_times": {"relaxation_and_ground_state": ["The learned potential PET-MAD, first guess at the structure, which DFT may not use (9 atoms): 13 s on 4 vCPUs (AMD EPYC).", "r²SCAN+rVV10 single point, 2 runs (9 atoms): 12 s (20 k-points) and 21 s (36 k-points, spin-polarised) on 4 vCPUs (Intel Xeon).", "r²SCAN+rVV10 relaxation, 2 runs (9 atoms): 10 s (135 k-points, 2 steps) and 12 s (36 k-points, 9 steps) on 16 vCPUs (Intel Xeon).", "r²SCAN+rVV10 single point with band energies (9 atoms, 36 k-points, bands at 64 k-points): 9 s on 16 vCPUs (Intel Xeon).", "r²SCAN+rVV10 single point with band energies, 2 runs (9 atoms, 36 k-points): 10 s (bands at 15 k-points) and 12 s (bands at 20 k-points) on 4 vCPUs (Intel Xeon).", "r²SCAN+rVV10+SOC single point with band energies, 2 runs (9 atoms, 20 k-points): 10 s (bands at 12 k-points) and 27 s (with a search for the band edges over many further k-points) on 16 vCPUs (Intel Xeon).", "Together these used 23 vCPU-minutes."]}}